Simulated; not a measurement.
{"formula": "FeNiSn4", "space_group": "P4/mcc", "property": "Bader charges", "method": {"name": "r²SCAN, with Bader's analysis of the density", "program": "our DFT code", "known_error": "In our tests on over 100 crystals, our DFT code's and VASP's mean charges of an element differed by 0.01 e in the median, and by about 0.3 e at most, in perchlorates, where our DFT code's match a calculation with all the electrons."}, "notes": ["A Bader charge is not an oxidation state: in a salt it's usually smaller, and in an alloy it also counts how the atoms share the space.", "Our own script averages the atoms' charges, and gives any maximum of the density on a bond between two like atoms of a non-metal or metalloid to those atoms.", "Electrons between the atoms, as in an electride, count as an atom's unless the density has a maximum there.", "The values leave out spin–orbit coupling.", "The remaining notes are on the crystal's structure and ground state.", "r²SCAN puts the magnetic metals Cr, Fe and Co too low in energy beside many of their compounds, so one that has been made can seem unstable, most of all where that element is among its competing phases. r²SCAN puts grey tin, the reference for Sn, about 0.1 eV per atom too far below white tin, the metal (against the real difference in Mehl et al., arXiv:2010.07168). So a metal's formation energy can be about 0.1 eV too high for each Sn atom, as our fit to measured intermetallics also finds, with a wide scatter. That changes its energy above the hull only where elemental Sn is a competing phase.", "r²SCAN can give a metal moments that are too large, or that the real one lacks, and can choose the wrong order."], "values": {"mean_charges_e": {"Fe": -0.03, "Ni": -0.37, "Sn": 0.1}, "mean_basin_volumes_Å3": {"Fe": 13.8, "Ni": 13.9, "Sn": 21.6}}, "structure": {"cell": {"a": 6.496, "c": 5.403}, "sites": [["Fe", "2a", 0, 0, 0.25], ["Ni", "2c", 0.5, 0.5, 0.25], ["Sn", "8m", 0.1664, 0.3388, 0]], "relaxed_in": "r²SCAN", "starting_structure": "a calculated one from the Alexandria database"}, "ground_state": {"method": "r²SCAN", "program": "our DFT code", "energy_above_hull_meV_per_atom": 123, "magnetic_order": "ferromagnetic"}, "run_times": {"this_property": ["Our DFT code, r²SCAN single point with Bader charges (12 atoms, 384 k-points, spin-polarised): 36 s on 16 vCPUs (AMD EPYC)."]}}